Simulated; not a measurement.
{"formula": "RbSr4(BO3)3", "space_group": "Ama2", "property": "lattice thermal conductivity", "of": {"temperature_K": 300}, "method": {"name": "the phonons' Boltzmann equation with three-phonon, four-phonon and isotope scattering, and wave-like tunnelling between branches, on forces from r²SCAN", "program": "The DFT code, phono3py 4.13 and FourPhonon 1.3, with our own scripts for the force constants", "known_error": "Our test against measurement left out runs that failed such a check."}, "notes": ["The crystal is taken as perfectly ordered, and any mixing of its elements on one kind of site, as in a solid solution, would usually lower the conductivity, and greatly if their masses differ widely.", "An element's sites are numbered in the order in which the structure lists them.", "Wavevectors q are in the reciprocal axes of the conventional cell.", "The remaining notes are on the crystal's structure and ground state.", "The gap in r²SCAN is typically 20 to 30% too narrow, by our tests."], "caution": "Some of these results are doubtful; see the notes after them.", "structure": {"cell": {"a": 11.034, "b": 12.09, "c": 6.912}, "sites": [["Rb", "4b", 0.25, 0.0832, -0.0013], ["Sr", "4a", 0, 0, 0.4664], ["Sr", "4b", 0.25, 0.353, 0.2449], ["Sr", "8c", 0.0297, 0.2855, 0.6132], ["B", "4a", 0, 0, 0.8976], ["B", "4b", 0.25, 0.1248, 0.4373], ["B", "4b", 0.25, 0.3297, 0.8254], ["O", "4a", 0, 0, 0.0962], ["O", "4b", 0.25, 0.0421, 0.5715], ["O", "4b", 0.25, 0.3505, 0.6303], ["O", "8c", 0.0254, 0.4031, 0.2977], ["O", "8c", 0.1416, 0.1677, 0.3619], ["O", "8c", 0.1416, 0.3143, 0.9259]], "relaxed_in": "r²SCAN", "starting_structure": "a calculated one from the Materials Cloud three-dimensional crystals database, as copied in the data set Massive Atomic Diversity"}, "values": {"conductivity_W_per_m_K": null}, "ground_state": {"method": "r²SCAN", "program": "dft", "energy_above_hull_meV_per_atom": 0, "magnetic_order": "none"}, "notes_on_the_results": {"notes": ["The conductivity isn't settled, since the mesh of phonons is too coarse for it.", "The solution itself came to 1.35 W/(m K), as a mean over directions. That and the figures below may be far off, and count as no values. The force constants were fitted to the forces in 70 randomly displaced supercells, with Born charges found by perturbation theory with r²SCAN.", "By direction, the solution came to 1.27 W/(m K) along a, 1.21 along b and 1.58 along c.", "The heat capacity is 2.17 MJ/(m³ K). In displacements as large as classical thermal motion's, the cubic forces are 15% of the harmonic ones. The strongest bonds set that figure, which says little of a loosely held atom. Over all the modes, most of which carry little heat, the phonons' widths are on average 3.1% of their frequencies. Four-phonon collisions make 15% of the scattering of those that carry the heat.", "Half of the heat is carried by phonons below 43 cm⁻¹, and nine tenths below 153, in a spectrum that reaches 1337 and whose widest gap runs from 915 to 1138. Half is carried by free paths of over 20 nm, in modes that hold 0.35% of the heat capacity. Half is carried by phonons that are faster than 2.7 km/s, and half by those that live longer than 6.7 ps. These medians follow whichever modes still carry the heat, so more scattering can raise them.", "By frequency, in steps of 25 cm⁻¹ from zero, the shares of the heat are 11, 52, 15, 6, 4, 2, 2, 2, 1 and 1%, with 5% above 250. By branch, counted from the lowest at each wavevector, the first 6 carry 29, 28, 12, 2, 7 and 1%, and the other 96 together 21%.", "These are the 8 modes with the largest shares of the heat on this mesh of 126 wavevectors, each with its number of equivalent wavevectors, its frequency, speed and lifetime, and their joint share: branch 1 at q = (0, 0, 1/7), ×2, 21 cm⁻¹, 3.0 km/s, 33 ps, 5.6%; branch 3 at q = (0, 0, 1/7), ×2, 41 cm⁻¹, 5.6 km/s, 9.4 ps, 5.5%; branch 2 at q = (0, 0, 1/7), ×2, 22 cm⁻¹, 3.1 km/s, 28 ps, 5.2%; branch 3 at q = (0, 1/3, 0), ×2, 47 cm⁻¹, 4.8 km/s, 6.9 ps, 4.5%; branch 2 at q = (0, 1/3, 0), ×2, 29 cm⁻¹, 3.0 km/s, 16 ps, 4.2%; branch 2 at q = (1/3, 0, 0), ×2, 31 cm⁻¹, 2.9 km/s, 14 ps, 4.1%; branch 1 at q = (0, 1/3, 1/7), ×4, 34 cm⁻¹, 2.7 km/s, 11 ps, 3.8%; branch 1 at q = (1/3, 0, 0), ×2, 29 cm⁻¹, 2.7 km/s, 15 ps, 3.7%. The modes nearest Γ also stand for the longer waves that the mesh misses, so their shares, and those of the lowest frequencies, depend on the mesh. The four-phonon rates are sampled at random, so the lifetime and share of a mode that is scattered mostly that way can be far off.", "It would be 14% higher without four-phonon scattering, 1% higher with one isotope of each element, and the same by relaxation times. Tunnelling between modes gives 28% of it, or 0.37 W/(m K), which is left out of the shares of the heat above. Our own correction for the longest sound waves, which phono3py's mesh samples poorly, gives 16% of the conductivity. In grains of 100 nm, whose walls scatter every phonon, it is 1.13 W/(m K), or 84% as much. That includes 0.37 W/(m K) of tunnelling, which was calculated again with the walls' scattering added to the modes' widths. Of the heat in those grains, tunnelling aside, half is carried below 48 cm⁻¹ and nine tenths below 179, and the lowest three branches carry 63%. With tunnelling, the conductivity within such a grain is 1.10 W/(m K) along a, 1.02 along b and 1.28 along c. Tunnelling isn't calculated again for the mean values without four-phonon scattering and with one isotope of each element, but is held at 0.37 W/(m K).", "By the fitted force constants, the lowest optical mode at Γ is 63 cm⁻¹, moving the atoms mostly along c, with 84% of its kinetic energy on Rb; and the lowest mode of the waves that double the cell, at q = (1/2, 0, 0), is 41 cm⁻¹, with 53% of its kinetic energy on Sr (27% on Sr3 and 15% on Sr1), 24% on Rb and 20% on O. A mode can be low because its atoms are heavy, so these shares needn't show which atom is held most loosely.", "A separate calculation of its harmonic spectrum, by frozen waves, found no imaginary mode at its own wavevectors."]}, "run_times": {"this_property": ["Drawing of randomly displaced supercells: 4 s on 4 vCPUs (AMD EPYC).", "r²SCAN single point, 70 runs: from 6 s (102 atoms, 2 k-points) to 53 s (170 atoms, 6 k-points) on 16 vCPUs, summing to 22 min.", "r²SCAN single point, 4 runs (102 atoms, 1 k-point): 15 to 16 s each on 4 vCPUs (AMD EPYC), summing to 63 s.", "r²SCAN DFPT permittivity and Born charges with their ground state (34 atoms, 24 k-points, further k-points of its own for the field's response): 22 s on 16 vCPUs (AMD EPYC).", "phono3py and FourPhonon, phonon Boltzmann transport with three-phonon scattering and randomly sampled four-phonon processes, after a fit of force constants to given forces (34 atoms, 126 three-phonon q-points): 8.7 min on 16 vCPUs (AMD EPYC).", "Together these used 8.3 vCPU-hours."]}}